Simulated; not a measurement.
{"formula": "YCu2", "space_group": "Imma", "property": "relaxed structure and ground state", "method": {"name": "r²SCAN", "program": "dft", "in_general": "The crystal is relaxed with density functional theory in a plane-wave PAW code, using r²SCAN, a meta-GGA functional, with spin. DFT starts from a learned potential's guess (PET-MAD or PET-OMat) where that lies near the starting structure, and from the starting structure too where the guess goes far. A few collinear magnetic orders are tried wherever a moment survives, and the relaxation keeps the starting symmetry unless such an order lowers it. All this is at 0 K, for perfectly ordered crystals, without zero-point energy, spin–orbit coupling, a Hubbard U or long-range dispersion forces."}, "values": {"volume_Å3_per_atom": 17.65, "density_g_per_cm3": 6.77, "formation_energy_eV_per_atom": -0.246, "cohesive_energy_eV_per_atom": 4.22, "band_gap_eV": 0.0, "magnetic_order": "none"}, "structure": {"cell": {"a": 4.259, "b": 6.858, "c": 7.253}, "sites": [["Y", "4e", 0, 0.25, 0.0427], ["Cu", "8h", 0, 0.052, 0.6651]], "relaxed_in": "r²SCAN", "starting_structure": "a measured one from the Crystallography Open Database", "before_relaxation": {"space_group": "Imma", "cell": {"a": 4.308, "b": 6.891, "c": 7.303}, "sites": [["Y", "4e", 0, 0.25, 0.046], ["Cu", "8h", 0, 0.052, 0.662]]}}, "measured": ["Measured at an unlisted temperature: a = 4.308 Å, b = 6.891 Å and c = 7.303 Å (Kejriwal and Ryba, Acta Crystallographica 16, 853, 1963; COD 2310298). The relaxed volume is 2.3% smaller. In the measured cell, the relaxed fractional coordinates put every atom within 0.03 Å of its measured place."], "notes_on_the_results": {"notes": ["Relaxed YCu₂: space group Imma, 6 atoms in the primitive cell, 17.65 Å³ per atom, 6.77 g/cm³", "Neighbours: Y has 12 Cu at 2.94 to 3.10 Å and 4 Y (2 at 3.48 and 2 at 3.68 Å). Cu has 4 Cu (2 at 2.46, 1 at 2.50 and 1 at 2.72 Å) and 6 Y at 2.94 to 3.10 Å.", "Formation energy: −0.246 eV per atom, from hcp Y (space group P6_3/mmc, ferromagnetic in r²SCAN, unlike the real metal; the moments lower it by about 40 meV per atom) and fcc Cu (space group Fm-3m).", "Cohesive energy: 4.22 eV per atom, from free atoms. The elements' own are Y 4.12, Cu 3.89. The calculated values leave out spin–orbit coupling.", "Magnetism: no moments. No lower state came from starting with parallel or opposed spins.", "Band gap (r²SCAN): none, so it is a metal. The density of states at the Fermi level, averaged over about 0.1 eV, is 0.60 per eV per atom."]}, "run_times": {"this_calculation": ["r²SCAN single point, 10 runs: from 10 s (6 atoms, 320 k-points, light settings) to 84 s (12 atoms, 160 k-points, spin-polarised, light settings) on 4 vCPUs, summing to 5.6 min.", "r²SCAN single point, 2 runs (12 atoms, 180 k-points, spin-polarised, light settings): 21 to 22 s each on 16 vCPUs (Intel Xeon).", "r²SCAN relaxation (6 atoms, 360 k-points, 7 steps): 85 s on 4 vCPUs (Intel Xeon).", "r²SCAN relaxation (6 atoms, 864 k-points, 6 steps): 63 s on 16 vCPUs (Intel Xeon).", "r²SCAN single point with band energies (6 atoms, 500 k-points, bands at 317 k-points): 16 s on 16 vCPUs (Intel Xeon).", "Together these used 61 vCPU-minutes."]}}